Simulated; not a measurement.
{"formula": "Sc3Nb2WC6", "space_group": "C2/m", "property": "electric field gradients and quadrupole couplings", "method": {"name": "r²SCAN", "program": "dft", "known_error": "In our tests on 74 crystals, 83 quadrupole couplings of various elements lay typically 10% from the measured ones, and within 25% four times in five, though small ones can be far off."}, "notes": ["The gradients are for atoms at rest. Vzz is the tensor's principal value of largest size. A coupling is the size of eQVzz/h, for the isotope's tabulated quadrupole moment Q (Stone, IAEA, INDC(NDS)-0833, 2021). A site's number counts its element's sites in the structure's order.", "Spin–orbit coupling is left out, which can move the gradients at and beside W. In our tests it moved some heavy elements' by next to nothing, and Bi's in Bi₂Se₃ by over half.", "We haven't compared a gradient at W with measurement, so the known error doesn't cover it."], "caution": "Some of these results are doubtful; see the notes after them.", "values": {"sites": {"Sc1": {"Vzz_1e21_V_per_m2": -1.05, "asymmetry": 0.27, "isotope": "45Sc", "quadrupole_coupling_size_MHz": 5.59, "highest_NQR_line_MHz": 1.19}, "Sc2": {"Vzz_1e21_V_per_m2": -0.67, "asymmetry": 0.76, "isotope": "45Sc", "quadrupole_coupling_size_MHz": 3.58, "highest_NQR_line_MHz": 0.719}, "Nb": {"Vzz_1e21_V_per_m2": -5.09, "asymmetry": 0.01, "Vzz_axis": "at 56° to its shortest bond (to C)", "isotope": "93Nb", "quadrupole_coupling_size_MHz": 39.4, "highest_NQR_line_MHz": 6.56}, "W": {"Vzz_1e21_V_per_m2": -9.97, "asymmetry": 0.01}, "C1": {"Vzz_1e21_V_per_m2": -0.25, "asymmetry": 0.32}, "C2": {"Vzz_1e21_V_per_m2": -0.19, "asymmetry": 0.26}}}, "structure": {"cell": {"a": 5.497, "b": 9.522, "c": 5.592, "beta": 109.12}, "sites": [["Sc", "2a", 0, 0, 0], ["Sc", "4g", 0, 0.3328, 0], ["Nb", "4h", 0, 0.1664, 0.5], ["W", "2d", 0, 0.5, 0.5], ["C", "4i", 0.2498, 0, 0.7336], ["C", "8j", 0.2419, 0.336, 0.7335]], "relaxed_in": "r²SCAN", "starting_structure": "a calculated one from the Alexandria database"}, "ground_state": {"method": "r²SCAN", "program": "dft", "energy_above_hull_meV_per_atom": 0, "magnetic_order": "none"}, "notes_on_the_results": {"notes": ["By Löwdin's projections, Nb's d orbitals hold 3.82 electrons, and dxy + dx²−y² − (dxz + dyz)/2 − dz² is −0.05, with z along the axis of Vzz. These counts move charge from anions to cations, so they compare only between sites with like neighbours, and to about 0.03 electron. A positive imbalance makes Vzz more positive, but uneven p orbitals, which aren't counted, often outweigh it.", "At Sc1, Sc2, W, C1 and C2, a coarser mesh of k-points may change the gradient by up to a quarter, or by 0.04 × 10²¹ V/m² where it is small."]}, "run_times": {"this_property": ["r²SCAN single point with electric field gradients, 2 runs (12 atoms): 9 s (648 k-points) and 17 s (1,470 k-points) on 16 vCPUs (AMD EPYC).", "r²SCAN single point (12 atoms, 9×9×9 k-mesh): 14 s on 16 vCPUs (AMD EPYC).", "Together these used 11 vCPU-minutes."]}}